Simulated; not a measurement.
{"series": "Si on Zn's site in different crystals, at a charge of +2, as a scatterer of heat", "what_changes": "the host, in order of its own conductivity", "about": "These values are gathered from the members' own records, and the series may have further members that aren't given here. A pair of members is compared in the methods that have both. The methods disagree on it if two put it in opposite orders, each by more than any stated margin, and it's otherwise too close to tell if one is within that margin. Signs are counted likewise. A percentage is null where the mean size is within the margin. Agreement between methods doesn't show that they're right.", "quantities": [{"quantity": "the thermal resistivity that 1e20 defects per cm³ add at 300 K, in m K/kW", "methods_and_checks": ["Each value is from VASP's force constants in that method, our T-matrix for one defect, and phono3py's Boltzmann equation, with our own sum over the three lowest branches. HSE06 and PBEsol take part of their force constants from r²SCAN, so the three aren't independent. Scattering by free carriers is left out, and for dopants that give them the measured added resistivity is typically four times r²SCAN's. For other impurities r²SCAN's is typically off by a factor of 1.6, either way. Both missed our pass mark of 1.5. Defects nearly always lower the conductivity, so the tally of signs says little here."], "members": [{"member": "ZnSe", "r²SCAN": 17.4, "HSE06": 20.6, "PBEsol": 13.2}, {"member": "ordered InGaZnO4", "r²SCAN": 14.7, "HSE06": 16.3, "PBEsol": 12.8}, {"member": "ZnO", "r²SCAN": 9.66, "HSE06": 8.74, "PBEsol": 9.38}], "agreement": {"all methods": {"on_each_member's_sign": {"agree": 3, "disagree": 0}, "on_each_pair's_order": {"agree": 3, "disagree": 0}}, "HSE06 against r²SCAN": {"on_each_member's_sign": {"agree": 3, "disagree": 0}, "on_each_pair's_order": {"agree": 3, "disagree": 0}, "mean_difference": 1.29, "mean_absolute_difference_as_percent_of_the_mean_size": 13.7, "mean_absolute_difference_in_changes_between_members_as_percent_of_their_mean_size": 53.2}, "PBEsol against r²SCAN": {"on_each_member's_sign": {"agree": 3, "disagree": 0}, "on_each_pair's_order": {"agree": 3, "disagree": 0}, "mean_difference": -2.13, "mean_absolute_difference_as_percent_of_the_mean_size": 15.3, "mean_absolute_difference_in_changes_between_members_as_percent_of_their_mean_size": 50.6}}}, {"quantity": "the fall in the conductivity, as a mean over directions, at 300 K with 1e20 defects per cm³, in per cent", "methods_and_checks": ["Each value is from VASP's force constants in that method, our T-matrix for one defect, and phono3py's Boltzmann equation, with our own sum over the three lowest branches. HSE06 and PBEsol take part of their force constants from r²SCAN, so the three aren't independent. Scattering by free carriers is left out, and for dopants that give them the measured added resistivity is typically four times r²SCAN's. For other impurities r²SCAN's is typically off by a factor of 1.6, either way. Both missed our pass mark of 1.5. Defects nearly always lower the conductivity, so the tally of signs says little here."], "members": [{"member": "ZnSe", "r²SCAN": 24.4, "HSE06": 26.9, "PBEsol": 19.8}, {"member": "ordered InGaZnO4", "r²SCAN": 26.6, "HSE06": 29.3, "PBEsol": 23.0}, {"member": "ZnO", "r²SCAN": 30.6, "HSE06": 31.1, "PBEsol": 29.2}], "agreement": {"margin": 1.0, "all methods": {"on_each_member's_sign": {"agree": 3, "disagree": 0}, "on_each_pair's_order": {"agree": 3, "disagree": 0}}, "HSE06 against r²SCAN": {"on_each_member's_sign": {"agree": 3, "disagree": 0}, "on_each_pair's_order": {"agree": 3, "disagree": 0}, "mean_difference": 1.9, "mean_absolute_difference_as_percent_of_the_mean_size": 7.0, "mean_absolute_difference_in_changes_between_members_as_percent_of_their_mean_size": 35.5}, "PBEsol against r²SCAN": {"on_each_member's_sign": {"agree": 3, "disagree": 0}, "on_each_pair's_order": {"agree": 3, "disagree": 0}, "mean_difference": -3.2, "mean_absolute_difference_as_percent_of_the_mean_size": 11.8, "mean_absolute_difference_in_changes_between_members_as_percent_of_their_mean_size": 51.6}}}, {"quantity": "the guest's mean stiffness against being moved alone, as a change in per cent from that of the atom that it replaces", "methods_and_checks": ["Each value is from VASP's force constants in that method, our T-matrix for one defect, and phono3py's Boltzmann equation, with our own sum over the three lowest branches. HSE06 and PBEsol take part of their force constants from r²SCAN, so the three aren't independent. Scattering by free carriers is left out, and for dopants that give them the measured added resistivity is typically four times r²SCAN's. For other impurities r²SCAN's is typically off by a factor of 1.6, either way. Both missed our pass mark of 1.5."], "members": [{"member": "ZnSe", "r²SCAN": 115.0, "HSE06": 130.0, "PBEsol": 101.0}, {"member": "ordered InGaZnO4", "r²SCAN": 258.0, "HSE06": 263.0, "PBEsol": 247.0}, {"member": "ZnO", "r²SCAN": 246.0, "HSE06": 256.0, "PBEsol": 240.0}], "agreement": {"margin": 2.0, "all methods": {"on_each_member's_sign": {"agree": 3, "disagree": 0}, "on_each_pair's_order": {"agree": 3, "disagree": 0}}, "HSE06 against r²SCAN": {"on_each_member's_sign": {"agree": 3, "disagree": 0}, "on_each_pair's_order": {"agree": 3, "disagree": 0}, "mean_difference": 10.0, "mean_absolute_difference_as_percent_of_the_mean_size": 4.8, "mean_absolute_difference_in_changes_between_members_as_percent_of_their_mean_size": 7.0}, "PBEsol against r²SCAN": {"on_each_member's_sign": {"agree": 3, "disagree": 0}, "on_each_pair's_order": {"agree": 3, "disagree": 0}, "mean_difference": -10.3, "mean_absolute_difference_as_percent_of_the_mean_size": 5.0, "mean_absolute_difference_in_changes_between_members_as_percent_of_their_mean_size": 5.6}}}]}